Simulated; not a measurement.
{"formula": "BaBi2Mo4O16", "space_group": "C2/c", "property": "vacancy", "of": {"defect": "Bi vacancy", "charge": 0}, "method": {"name": "r²SCAN supercell, relaxed in a fixed cell", "program": "dft", "known_error": "In 25 pure metals the vacancy's energy was 0.3 eV from the measured one on average and up to 1.1 eV off, and five vacancies other than O's in compounds with a gap were 0.2 to 1.1 eV too low; no alloy or metallic compound was checked, and of magnetic compounds only two oxides, whose O vacancies were 0.3 and 0.9 eV too high."}, "notes": ["Only the neutral defect was calculated, though in a crystal with a gap a charged one may cost less.", "The values leave out spin–orbit coupling.", "The remaining notes are on the crystal's structure and ground state.", "With spin–orbit coupling a gap in r²SCAN is usually too narrow, so it needn't be nearer the real one than the gap without."], "caution": "The crystal's structure or ground state is in some doubt; see the notes after the results.", "values": {"formation_energy_with_its_atom_put_in_its_element_eV": null, "element_as": null, "change_of_net_moment_muB": null}, "structure": {"cell": {"a": 5.324, "b": 12.87, "c": 19.54, "beta": 91.58}, "sites": [["Ba", "4e", 0, 0.0291, 0.25], ["Bi", "8f", 0.0023, 0.1489, 0.4615], ["Mo", "8f", 0.003, 0.2609, 0.8483], ["Mo", "8f", 0.0185, 0.4415, 0.0915], ["O", "8f", 0.1173, 0.4178, 0.3317], ["O", "8f", 0.1197, 0.1419, 0.8232], ["O", "8f", 0.1501, 0.3279, 0.049], ["O", "8f", 0.1645, 0.246, 0.5715], ["O", "8f", 0.2082, 0.307, 0.713], ["O", "8f", 0.2366, 0.149, 0.1368], ["O", "8f", 0.2351, 0.4856, 0.4641], ["O", "8f", 0.2455, 0.4578, 0.6063]], "relaxed_in": "r²SCAN", "starting_structure": "a calculated one from the Materials Project"}, "ground_state": {"method": "r²SCAN", "program": "dft", "energy_above_hull_meV_per_atom": 0, "magnetic_order": "none"}, "notes_on_the_results": {"notes": ["Its energy isn't settled. Of the 100 atoms over 5.0 Å away, it moves 1 by more than the 0.5 Å that is allowed. The largest such move is O's 1.98 Å, so the supercell may be too small for it, or the crystal unstable. In a supercell of 138 atoms that repeats every 10.3 Å, the calculation gave 6.88 eV for the vacancy, against rhombohedral Bi (space group R-3m). The cell's net moment changed by 1.00 μB. A lone vacancy's energy in this crystal may be very different, so nothing here counts as a value. A learned potential (PET-OMat) gave DFT its first guess. Eight further starting structures for DFT had a new bond between two of the vacancy's anions, or one anion moved into the empty site. One of the first kind gave the lowest form.", "The remaining notes are on the crystal's structure and ground state.", "The ground state's band edges weren't searched for again with spin–orbit coupling, so its gap with that may be too wide.", "Without spin–orbit coupling, a wide gap in r²SCAN of an oxide of Bi is typically within about 10% of the measured edge of absorption."]}, "run_times": {"this_property": ["The learned potential PET-OMat, relaxations of a supercell with a vacancy (137 atoms, 1 defect position): 6.7 min on 16 vCPUs (AMD EPYC).", "r²SCAN relaxation in a fixed cell, 16 runs (4 k-points): from 1.7 min (137 atoms, 12 steps) to 5.3 min (137 atoms, spin-polarised, 18 steps) on 16 vCPUs, summing to 48 min.", "r²SCAN single point, 23 runs: from 20 s (46 atoms, 48 k-points) to 4.5 min (137 atoms, 16 k-points, spin-polarised) on 16 vCPUs (AMD EPYC), summing to 33 min.", "Together these used 24 vCPU-hours.", "Its runs, timed or not, include those on the perfect crystal, but not any shared ones behind its element's energy."]}}